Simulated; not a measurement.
{"series": "one dangling bond's passivants (at H115, a dangling bond on O, backed by one Si) in a stack of SiO₂ on strained Si₀.₇₅Ge₀.₂₅(001), by the passivant", "what_changes": "the passivant", "about": "These values are gathered from the members' own records, and the series may have further members that aren't given here. A pair of members is compared in the methods that have both. The methods disagree on it if two put it in opposite orders, each by more than any stated margin, and it's otherwise too close to tell if one is within that margin. Signs are counted likewise. A percentage is null where the mean size is within the margin. Agreement between methods doesn't show that they're right.", "quantities": [{"quantity": "the binding energy against the free atoms or radicals, in eV, with the Fermi level at mid-gap in Si₀.₇₅Ge₀.₂₅", "methods_and_checks": ["Plane-wave PAW DFT, with waves that fade out about a cutoff of 510 eV and end at 561, the one k-point (¼, ¼, ¼) and 0.01 eV of Gaussian smearing. The meta-GGA r²SCAN and the screened hybrid HSE06 each relaxed all the atoms, at a fixed lattice. The learned potential PET-MAD proposed the forms. Each defect is in its lowest held charge, and a group such as OH is whole unless a note says otherwise. A layer's band edges are calculated apart, in the same functional on a k-mesh, and lined up by the potential at its inner atoms. They are the bulk material's, and lack a thin layer's confinement, though a monolayer's are those of the lone sheet. A crystal's have r²SCAN's shift from spin–orbit coupling, which nothing else has, and a glass's lie in the tails of its bands. Against 10 measured activation energies of H₂'s reaction with dangling bonds and of the H's loss, with zero-point terms, HSE06 was 0.35 eV off on average (16% of their size). That missed our marks, but beat predicting no change between like cases. The others' mean misses were: HISS 0.36 eV (17%), r²SCAN 0.39 eV (18%). At the Si and Ge of a channel, its barriers counted from H₂ in the gas were on average 0.33 eV too low (21%), and its energies to free an H atom 0.48 eV too high (18%). Some of the measured barriers count from H₂ dissolved in the oxide, which could move that first error by 0.1 eV (6%) either way. Those are all in Si, SiGe, SiC or SiO₂, and no other material's, passivant's or step's energy was checked. r²SCAN's anharmonic X–H stretches were on average 2.6% from 12 measured ones, some of them on free surfaces. That failed our check, as it did no better between like cases than predicting no change. Against 10 measured levels of dangling bonds at Si and SiC under SiO₂, HSE06 was 0.58 eV off on average (28% of the gap). That failed our check, as it did no better between like cases than predicting no change. On Si its +1/0 levels were on average 0.31 eV too low (28%), and its 0/−1 levels 0.13 eV too high (12%). On SiC those of a C adatom over a second-layer C, which may not be the measured centre, were 2.01 eV too high (62%). Against 46 measured levels of main-group defects in bulk crystals, placed in the middle of such stacks' channels, HSE06 gave a value for 43, and was 0.13 eV off on average (7% of the gap). That missed our marks, but beat predicting no change between like cases. Against 24 measured levels of transition metals placed likewise, HSE06 was 0.18 eV off on average (13% of the gap). That passed our check. Against 9 measured levels in insulators, which are less surely assigned, HSE06 gave a value for 7, and was 0.54 eV off on average (8% of the insulator's calculated gap), mostly too low. That missed our marks, but beat predicting no change between like cases. Against 36 measured valence offsets at insulators, HSE06 was 0.73 eV off on average (36% of their size), mostly too low. That missed our marks, but beat predicting no change between like cases. HSE06's isotropic hyperfine couplings were a median of 22% from 9 measured ones. That missed our marks, but beat predicting no change between like cases. On SiO₂ on strained Si₀.₇₅Ge₀.₂₅(001): The disorder of so small a cell leaves a built-in field of about 0.5 V/nm in the film, in HSE06, which shifts its levels with depth. The alloy's order has two planes of pure Si and two of half Ge in turn, which a trend with depth will follow. The three planes beside interface 2 have no Ge."], "members": [{"member": "CH₃", "note": "At mid-gap HSE06 has the charge −1 when bare, and 0 with the passivant. The stack was built round an H atom at this site, so a larger passivant may have less room than one that was there as the insulator grew. Bare: In HSE06 charge 0 has a partly filled orbital.", "HSE06": 3.26, "HISS": 3.41, "r²SCAN": 3.05}, {"member": "F", "note": "At mid-gap HSE06 has the charge −1 when bare, and −1 with the passivant. The stack was built round an H atom at this site, so a larger passivant may have less room than one that was there as the insulator grew. In HSE06's charge −1 the passivant has left the defect's own atoms, and bonds to Si124. In HSE06's charge −2 the passivant has left the defect's own atoms, and bonds to Si124. Bare: In HSE06 charge 0 has a partly filled orbital. With the passivant: In HSE06's charge −1 and −2 every held start rebonded, so that the defect left the site at which it was made, or spread into the glass. A level to a charge that stayed includes that rearrangement, which needn't be undone when the carrier returns.", "HSE06": 2.34, "HISS": 2.36, "r²SCAN": 2.61}, {"member": "H", "note": "At mid-gap HSE06 has the charge −1 when bare, and 0 with the passivant. Bare: In HSE06 charge 0 has a partly filled orbital.", "HSE06": 4.57, "HISS": 4.73, "r²SCAN": 4.43}, {"member": "OH", "note": "At mid-gap HSE06 has the charge −1 when bare, and 0 with the passivant. The stack was built round an H atom at this site, so a larger passivant may have less room than one that was there as the insulator grew. Bare: In HSE06 charge 0 has a partly filled orbital.", "HSE06": 1.3, "HISS": 1.29, "r²SCAN": 1.2}], "agreement": {"margin": 0.05, "all methods": {"on_each_member's_sign": {"agree": 4, "disagree": 0}, "on_each_pair's_order": {"agree": 6, "disagree": 0}}, "HISS against HSE06": {"on_each_member's_sign": {"agree": 4, "disagree": 0}, "on_each_pair's_order": {"agree": 6, "disagree": 0}, "mean_difference": 0.08, "mean_absolute_difference_as_percent_of_the_mean_size": 3.0, "mean_absolute_difference_in_changes_between_members_as_percent_of_their_mean_size": 6.0}, "r²SCAN against HSE06": {"on_each_member's_sign": {"agree": 4, "disagree": 0}, "on_each_pair's_order": {"agree": 6, "disagree": 0}, "mean_difference": -0.045, "mean_absolute_difference_as_percent_of_the_mean_size": 6.3, "mean_absolute_difference_in_changes_between_members_as_percent_of_their_mean_size": 13.8}}}, {"quantity": "the energy that passivation takes up, in eV, with atoms exchanged with their elements and the Fermi level at mid-gap in Si₀.₇₅Ge₀.₂₅", "methods_and_checks": ["Plane-wave PAW DFT, with waves that fade out about a cutoff of 510 eV and end at 561, the one k-point (¼, ¼, ¼) and 0.01 eV of Gaussian smearing. The meta-GGA r²SCAN and the screened hybrid HSE06 each relaxed all the atoms, at a fixed lattice. The learned potential PET-MAD proposed the forms. Each defect is in its lowest held charge, and a group such as OH is whole unless a note says otherwise. A layer's band edges are calculated apart, in the same functional on a k-mesh, and lined up by the potential at its inner atoms. They are the bulk material's, and lack a thin layer's confinement, though a monolayer's are those of the lone sheet. A crystal's have r²SCAN's shift from spin–orbit coupling, which nothing else has, and a glass's lie in the tails of its bands. Against 10 measured activation energies of H₂'s reaction with dangling bonds and of the H's loss, with zero-point terms, HSE06 was 0.35 eV off on average (16% of their size). That missed our marks, but beat predicting no change between like cases. The others' mean misses were: HISS 0.36 eV (17%), r²SCAN 0.39 eV (18%). At the Si and Ge of a channel, its barriers counted from H₂ in the gas were on average 0.33 eV too low (21%), and its energies to free an H atom 0.48 eV too high (18%). Some of the measured barriers count from H₂ dissolved in the oxide, which could move that first error by 0.1 eV (6%) either way. Those are all in Si, SiGe, SiC or SiO₂, and no other material's, passivant's or step's energy was checked. r²SCAN's anharmonic X–H stretches were on average 2.6% from 12 measured ones, some of them on free surfaces. That failed our check, as it did no better between like cases than predicting no change. Against 10 measured levels of dangling bonds at Si and SiC under SiO₂, HSE06 was 0.58 eV off on average (28% of the gap). That failed our check, as it did no better between like cases than predicting no change. On Si its +1/0 levels were on average 0.31 eV too low (28%), and its 0/−1 levels 0.13 eV too high (12%). On SiC those of a C adatom over a second-layer C, which may not be the measured centre, were 2.01 eV too high (62%). Against 46 measured levels of main-group defects in bulk crystals, placed in the middle of such stacks' channels, HSE06 gave a value for 43, and was 0.13 eV off on average (7% of the gap). That missed our marks, but beat predicting no change between like cases. Against 24 measured levels of transition metals placed likewise, HSE06 was 0.18 eV off on average (13% of the gap). That passed our check. Against 9 measured levels in insulators, which are less surely assigned, HSE06 gave a value for 7, and was 0.54 eV off on average (8% of the insulator's calculated gap), mostly too low. That missed our marks, but beat predicting no change between like cases. Against 36 measured valence offsets at insulators, HSE06 was 0.73 eV off on average (36% of their size), mostly too low. That missed our marks, but beat predicting no change between like cases. HSE06's isotropic hyperfine couplings were a median of 22% from 9 measured ones. That missed our marks, but beat predicting no change between like cases. On SiO₂ on strained Si₀.₇₅Ge₀.₂₅(001): The disorder of so small a cell leaves a built-in field of about 0.5 V/nm in the film, in HSE06, which shifts its levels with depth. The alloy's order has two planes of pure Si and two of half Ge in turn, which a trend with depth will follow. The three planes beside interface 2 have no Ge."], "members": [{"member": "CH₃", "note": "At mid-gap HSE06 has the charge −1 when bare, and 0 with the passivant. The stack was built round an H atom at this site, so a larger passivant may have less room than one that was there as the insulator grew. Bare: In HSE06 charge 0 has a partly filled orbital.", "HSE06": -2.15, "HISS": -2.41, "r²SCAN": -1.95}, {"member": "Cl in place of the O", "note": "At mid-gap HSE06 has the charge −1 when bare, and 0 with the passivant. Bare: In HSE06 charge 0 has a partly filled orbital.", "HSE06": -0.33, "HISS": -0.36, "r²SCAN": -0.24}, {"member": "F", "note": "At mid-gap HSE06 has the charge −1 when bare, and −1 with the passivant. The stack was built round an H atom at this site, so a larger passivant may have less room than one that was there as the insulator grew. In HSE06's charge −1 the passivant has left the defect's own atoms, and bonds to Si124. In HSE06's charge −2 the passivant has left the defect's own atoms, and bonds to Si124. Bare: In HSE06 charge 0 has a partly filled orbital. With the passivant: In HSE06's charge −1 and −2 every held start rebonded, so that the defect left the site at which it was made, or spread into the glass. A level to a charge that stayed includes that rearrangement, which needn't be undone when the carrier returns.", "HSE06": -1.57, "HISS": -1.71, "r²SCAN": -1.76}, {"member": "F in place of the O", "note": "At mid-gap HSE06 has the charge −1 when bare, and 0 with the passivant. Bare: In HSE06 charge 0 has a partly filled orbital.", "HSE06": -2.98, "HISS": -3.15, "r²SCAN": -2.81}, {"member": "H", "note": "At mid-gap HSE06 has the charge −1 when bare, and 0 with the passivant. Bare: In HSE06 charge 0 has a partly filled orbital.", "HSE06": -2.3, "HISS": -2.46, "r²SCAN": -2.1}, {"member": "OH", "note": "At mid-gap HSE06 has the charge −1 when bare, and 0 with the passivant. The stack was built round an H atom at this site, so a larger passivant may have less room than one that was there as the insulator grew. Bare: In HSE06 charge 0 has a partly filled orbital.", "HSE06": -0.91, "HISS": -1.06, "r²SCAN": -0.75}], "agreement": {"margin": 0.05, "all methods": {"on_each_member's_sign": {"agree": 6, "disagree": 0}, "on_each_pair's_order": {"agree": 14, "disagree": 0, "too_close_to_tell": 1}}, "HISS against HSE06": {"on_each_member's_sign": {"agree": 6, "disagree": 0}, "on_each_pair's_order": {"agree": 14, "disagree": 0, "too_close_to_tell": 1}, "mean_difference": -0.152, "mean_absolute_difference_as_percent_of_the_mean_size": 8.9, "mean_absolute_difference_in_changes_between_members_as_percent_of_their_mean_size": 6.9}, "r²SCAN against HSE06": {"on_each_member's_sign": {"agree": 6, "disagree": 0}, "on_each_pair's_order": {"agree": 15, "disagree": 0}, "mean_difference": 0.105, "mean_absolute_difference_as_percent_of_the_mean_size": 9.9, "mean_absolute_difference_in_changes_between_members_as_percent_of_their_mean_size": 12.7}}}]}